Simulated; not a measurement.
{"case": "F as an interstitial at the interface of TiSi(111) on Si(001)", "method": "The results below are calculated by density functional theory, and not measured. Each follows the name of its functional. The learned potential PET-MAD relaxed 352 starting structures. From its lowest, the roomiest holes and displacements of the best, r²SCAN in our DFT code (PAW, 500 eV, Gaussian smearing of 0.1 eV) relaxed 31 to 0.02 eV/Å on a shifted 3×2 k-mesh, and gave the listed sites' values on 6×4. The slab has a dipole correction. Its two ends are held, at the distance that PET-MAD's relaxation or else the clean cell gave, unless r²SCAN's stress across it was over 0.3 GPa and so reset that. HSE06, also in our DFT code, ran on the whole cell at r²SCAN's structures. Its value is its difference from r²SCAN on 3×2, added to r²SCAN's. Taking that on 2×1 instead moves the energies and shifts that are given by up to 0.06 eV. For 5 of HSE06's sites our DFT code warned that a state with a gap or unpaired electrons might lie lower, which wasn't pursued. Band edges are the bulk crystal's in the same functional, placed in the cell by the potential at its atoms. For the lower density, only each region's lowest site, and any undistorted rival of a distorted one, were relaxed again by r²SCAN in a wider cell, with spin where they had it and values on 2×3. The meshes leave a change of under about 0.03 eV between the densities unresolved. A site has spin only where a moment is given. Nothing has spin–orbit coupling.", "check_against_measurements": "This method failed its check against measurements: r²SCAN missed 14 segregation and partition energies at silicides and germanides by 0.46 eV (root mean square), against 0.28 eV for guessing zero, though nearly all of those rest on one study each and about half weren't at equilibrium. Its shifts at the lowest site missed 22 measured changes in the effective barrier, mostly at unknown densities of dopant, by 0.26 eV, against 0.29 eV for guessing no change, and had the right sign for only 11 of the 15 that were 0.1 eV or more. No measurement tested the segregation energy from the semiconductor's interior, which site is lowest, the barriers themselves, or any value in HSE06 or at the lower density.", "numerical_checks": "In 24 cases at contacts, r²SCAN single points in VASP came within 0.08 eV of our DFT code's for one segregation energy each and any shift, and a finer k-mesh moved those by up to 0.04 eV. A longer search found no lower site for that energy but for a form of Se in Si that only a dense sheet can take. A slab thinner by a fifth moved four dopants' energies at one contact by up to 0.07 eV from the semiconductor's interior and 0.13 eV from the metal's.", "limits": "This is one ordered interface at 0 K, with one dopant atom in each cell. It has no steps, dislocations, vacancies, clusters or second phases, which can dominate a real sample, and nothing tests whether so much of the dopant would dissolve.", "interface": "Calculated figures here are r²SCAN's, unless another method is named. TiSi (FeB type, space group Pnma, with a = 6.51, b = 3.63 and c = 4.99 Å before straining) is laid with its (111) face on Si(001), and its [1 0 −1] direction along the semiconductor's [1 0 0]. The semiconductor has r²SCAN's own lattice, and the contact is strained to fit it, by −0.3% along that direction and +1.3% across it, with a shear strain of 2.8%. This orientation was picked because it fits a small cell, and needn't be the one in which a real film grows. The Si ends in a plane of 6 Si, with 1 bond between those atoms. The next plane has 3 Si, and the one over it 4 Ti and 2 Si. The bonds from the semiconductor to the contact, up to 1.2 times the sum of the covalent radii, are 14 Si–Ti of 2.57 to 3.15 Å and 7 Si–Si of 2.34 to 2.54 Å. The slab has 29 Å of the semiconductor under 16 Å of the contact. The contact's far face is held on the strained crystal's sites, and is bare. Hydrogen closes every bond of the semiconductor's far face. The learned potential PET-MAD searched over where each crystal ends and how the two lie, with single atoms of Ti and Si added or removed, and r²SCAN relaxed 10 of its lowest structures. The lowest of those was taken. Short anneals with that potential then found no lower arrangement of the same atoms. The search may have missed a lower structure, and kept only abrupt ones, so any mixing or further reaction of the two crystals is left out. The structure wasn't compared with a measured one.", "definitions": "The segregation energy is that of the cell with F on the lowest site found at the interface, less that with it on the lowest found in one side's interior, both as an interstitial. It is negative where the dopant prefers the interface, which reaches from about 3.9 Å under the boundary to 3.5 Å over it. The boundary is the height at which Si, below, meets TiSi. The energies in sites count from that lowest site at the interface. Every cell is neutral and has one dopant, so in an interior too the dopants form a sheet. Its carriers can pass to the other side, 1 to 2 nm away, so that reference isn't a bulk crystal's at a set Fermi level. The shift is the doped cell's barrier for electrons less the clean cell's, from the electrostatic potential at the deep atoms of each side, so that it includes any band bending in the first 1 to 2 nm. The barrier for holes changes by as much the other way. A barrier lies between the Fermi level and a band edge of bulk Si, and is negative where the Fermi level is in that band. F was also tried in place of Si or Ti, with DFT only where the potential put that near the lowest. Sites that replace different atoms are compared at the chemical potentials that the crystals Si and TiSi set.", "warnings": ["Some of these results are doubtful; see the notes after them."], "dopant_density_in_1e14_per_cm2": 1.12, "segregation_energy_eV": {"from the interior of Si": {"r2SCAN": -1.95, "HSE06": -1.91}, "from the interior of TiSi": {"r2SCAN": -2.67, "HSE06": -2.88}}, "electron_barrier_shift_eV": {"r2SCAN": -0.06, "HSE06": -0.07}, "lowest_site_at_the_interface": {"relaxed_in": "r2SCAN", "place": "the interface", "sort": "as an interstitial", "height_over_the_boundary_A": -0.7, "neighbours": "1 Si at 1.78 Å and 1 Ti at 2.11 Å"}, "partition_energy_eV": {"inside TiSi less inside Si": {"r2SCAN": 0.72, "HSE06": 0.97}}, "barriers_eV": {"r2SCAN": {"clean": {"for electrons": 0.38, "for holes": 0.4}, "doped": {"for electrons": 0.32, "for holes": 0.46}}, "HSE06": {"clean": {"for electrons": 0.52, "for holes": 0.63}, "doped": {"for electrons": 0.45, "for holes": 0.7}}}, "at_a_lower_density_in_r2SCAN": {"dopant_density_in_1e14_per_cm2": 0.56, "segregation_energy_eV": {"from the interior of Si": -1.96, "from the interior of TiSi": -2.68}, "electron_barrier_shift_eV": -0.03, "neighbours_at_the_interface": "1 Si at 1.78 Å and 1 Ti at 2.10 Å"}, "over_all_sorts_of_site_in_r2SCAN": {"lowest_sort": {"at the interface": "in place of Si", "inside Si": "as an interstitial", "inside TiSi": "in place of Si"}, "segregation_energy_eV": {"from the interior of Si": -2.35, "from the interior of TiSi": -2.45}, "electron_barrier_shift_eV": 0.1}, "sites": [{"relaxed_in": "r2SCAN", "place": "the interior of Si", "sort": "as an interstitial", "height_over_the_boundary_A": -16.1, "neighbours": "2 Si at 1.76 Å", "counts_as_the_interface": false, "energy_eV": {"r2SCAN": 1.95, "HSE06": 1.91}, "raises_the_upper_ends_levels_against_the_lowers_by_eV": {"r2SCAN": 0.51}}, {"relaxed_in": "r2SCAN", "place": "the interface", "sort": "as an interstitial", "height_over_the_boundary_A": -2.4, "neighbours": "1 Si at 1.63 Å", "largest_move_of_another_atom_A": 1.4, "counts_as_the_interface": true, "energy_eV": {"r2SCAN": 0.44}, "electron_barrier_shift_eV": {"r2SCAN": -0.07}}, {"relaxed_in": "r2SCAN", "place": "the interface", "sort": "as an interstitial", "height_over_the_boundary_A": -0.7, "neighbours": "1 Ti at 2.00 Å", "largest_move_of_another_atom_A": 0.8, "counts_as_the_interface": true, "energy_eV": {"r2SCAN": 0.19}, "electron_barrier_shift_eV": {"r2SCAN": -0.04}}, {"relaxed_in": "r2SCAN", "place": "the interface", "sort": "as an interstitial", "height_over_the_boundary_A": -0.7, "neighbours": "1 Si at 1.78 Å and 1 Ti at 2.11 Å", "counts_as_the_interface": true, "energy_eV": {"r2SCAN": 0.0, "HSE06": 0.0}, "electron_barrier_shift_eV": {"r2SCAN": -0.06, "HSE06": -0.07}}, {"relaxed_in": "r2SCAN", "place": "the interface", "sort": "as an interstitial", "height_over_the_boundary_A": 0.0, "neighbours": "2 Ti at 1.93 to 2.11 Å", "counts_as_the_interface": true, "energy_eV": {"r2SCAN": 0.08, "HSE06": 0.09}, "electron_barrier_shift_eV": {"r2SCAN": 0.05, "HSE06": 0.06}}, {"relaxed_in": "r2SCAN", "place": "the interface", "sort": "in place of Si", "height_over_the_boundary_A": 0.1, "neighbours": "2 Ti at 1.99 to 2.18 Å", "replaces_atom": 114, "moved_off_that_site_A": 1.4, "counts_as_the_interface": true, "energy_eV": {"r2SCAN": -0.39, "HSE06": -0.31}, "electron_barrier_shift_eV": {"r2SCAN": 0.1, "HSE06": 0.11}}, {"relaxed_in": "r2SCAN", "place": "the interior of TiSi", "sort": "in place of Si", "height_over_the_boundary_A": 7.9, "neighbours": "3 Ti at 1.97 to 2.29 Å", "replaces_atom": 225, "moved_off_that_site_A": 0.9, "counts_as_the_interface": false, "energy_eV": {"r2SCAN": 2.06}}, {"relaxed_in": "r2SCAN", "place": "the interior of TiSi", "sort": "as an interstitial", "height_over_the_boundary_A": 8.0, "neighbours": "4 Ti at 2.08 to 2.15 Å", "counts_as_the_interface": false, "energy_eV": {"r2SCAN": 2.74}}, {"relaxed_in": "r2SCAN", "place": "the interior of TiSi", "sort": "as an interstitial", "height_over_the_boundary_A": 8.9, "neighbours": "4 Ti at 2.07 to 2.14 Å", "counts_as_the_interface": false, "energy_eV": {"r2SCAN": 2.67, "HSE06": 2.88}}, {"relaxed_in": "r2SCAN", "place": "the interior of TiSi", "sort": "in place of Si", "height_over_the_boundary_A": 8.9, "neighbours": "3 Ti at 1.96 to 2.32 Å", "replaces_atom": 181, "moved_off_that_site_A": 0.9, "counts_as_the_interface": false, "energy_eV": {"r2SCAN": 2.09}}], "change_in_an_electrons_potential_energy": {"about": "In r²SCAN, with the dopant on that lowest site: the median over the other atoms in slices of 4 Å, against the deep atoms of Si.", "height_over_the_boundary_A": [-29, -26, -22, -18, -14, -10, -6, -2, 2, 6, 10, 14, 16], "eV": [0.0, 0.0, 0.0, 0.0, 0.0, 0.0, 0.0, 0.0, 0.05, 0.05, 0.05, 0.06, 0.06]}, "structures": {"about": "Cartesian positions in Å, both relaxed in r²SCAN. The doped one has the lowest site at the interface, and began from PET-MAD's relaxed structure. Atoms count from 1.", "cell": [[-7.6993, 0.0, 0.0], [-3.8496, -11.5489, 0.0], [0.0, 0.0, 59.9851]], "boundary_z": 36.85, "held_atoms": [1, 2, 9, 10, 17, 18, 25, 26, 33, 34, 41, 42, 49, 50, 51, 52, 53, 54, 55, 56, 57, 58, 59, 60, 201, 202, 203, 204, 205, 206, 208, 209, 235, 236, 237, 238, 239, 240, 242, 243], "clean": ["Si -3.858 -9.931 7.873", "Si -5.783 -1.884 9.159", "Si -9.633 -11.512 10.518", "Si -3.859 -3.852 11.878", "Si -3.859 -1.927 13.238", "Si -1.934 -5.774 14.599", "Si -1.934 -3.849 15.960", "Si -7.708 -7.699 17.322", "Si -3.858 -6.081 7.873", "Si -9.633 -9.583 9.159", "Si -9.633 -7.663 10.518", "Si -3.859 -0.001 11.878", "Si -7.708 -9.625 13.238", "Si -1.934 -1.924 14.599", "Si -5.784 -11.548 15.958", "Si -7.708 -3.849 17.321", "Si -7.708 -9.932 7.874", "Si -1.934 -1.884 9.160", "Si -5.783 -11.512 10.518", "Si -7.708 -3.851 11.878", "Si -7.708 -1.927 13.238", "Si -5.784 -5.774 14.599", "Si -5.784 -3.849 15.959", "Si -3.859 -7.699 17.322", "Si -7.708 -6.081 7.873", "Si -5.783 -9.584 9.159", "Si -5.783 -7.663 10.518", "Si -0.009 -0.001 11.878", "Si -3.859 -9.625 13.238", "Si -5.783 -1.924 14.598", "Si -9.633 -11.548 15.958", "Si -3.859 -3.849 17.321", "Si -7.708 -2.232 7.874", "Si -5.783 -5.734 9.159", "Si -5.783 -3.814 10.518", "Si -3.859 -7.701 11.877", "Si -3.859 -5.776 13.238", "Si -9.633 -9.622 14.599", "Si -9.633 -7.698 15.961", "Si -7.709 -11.548 17.319", "Si -3.858 -2.232 7.874", "Si -1.933 -5.734 9.159", "Si -1.934 -3.813 10.518", "Si -7.708 -7.701 11.877", "Si -7.708 -5.776 13.238", "Si -5.784 -9.622 14.599", "Si -5.784 -7.698 15.960", "Si -3.859 -11.548 17.318", "H -3.858 -11.405 7.670", "H -3.859 -9.365 6.500", "H -3.858 -5.515 6.500", "H -3.858 -7.554 7.671", "H -7.708 -9.365 6.501", "H -7.708 -11.405 7.671", "H -7.708 -7.554 7.670", "H -7.708 -5.514 6.500", "H -7.708 -3.705 7.672", "H -7.708 -1.666 6.501", "H -3.858 -1.666 6.501", "H -3.858 -3.705 7.672", "Si -7.708 -5.774 18.683", "Si -5.784 -9.627 20.043", "Si -5.783 -7.702 21.402", "Si -0.009 -0.003 22.768", "Si -3.858 -9.627 24.128", "Si -5.785 -1.927 25.503", "Si -5.781 -0.001 26.867", "Si -3.852 -3.879 28.206", "Si -7.708 -1.923 18.679", "Si -5.783 -5.774 20.045", "Si -5.784 -3.845 21.402", "Si -3.859 -7.702 22.764", "Si -3.860 -5.769 24.112", "Si -9.632 -9.630 25.491", "Si -9.638 -7.693 26.830", "Si -7.702 -11.546 28.231", "Si -3.859 -5.773 18.683", "Si -9.634 -9.626 20.043", "Si -9.633 -7.701 21.402", "Si -3.860 -0.003 22.767", "Si -7.709 -9.627 24.127", "Si -1.935 -1.923 25.498", "Si -5.781 -11.544 26.862", "Si -7.721 -3.861 28.213", "Si -3.859 -1.923 18.679", "Si -1.934 -5.773 20.044", "Si -1.934 -3.844 21.401", "Si -7.708 -7.703 22.762", "Si -7.708 -5.773 24.112", "Si -5.784 -9.626 25.488", "Si -5.784 -7.685 26.825", "Si -3.857 -11.543 28.232", "Si -7.709 -9.625 18.682", "Si -1.934 -1.922 20.039", "Si -1.934 -0.002 21.406", "Si -7.709 -3.843 22.763", "Si -7.708 -1.925 24.136", "Si -5.784 -5.766 25.470", "Si -5.787 -3.861 26.856", "Si -3.865 -7.692 28.187", "Si -3.859 -9.625 18.681", "Si -5.784 -1.923 20.040", "Si -5.785 -0.001 21.405", "Si -3.859 -3.842 22.761", "Si -3.861 -1.923 24.135", "Si -1.934 -5.775 25.467", "Si -1.935 -3.863 26.839", "Si -7.708 -7.675 28.177", "Si -3.834 -1.960 29.558", "Si -1.946 -5.809 30.969", "Si -1.917 -3.900 32.336", "Si -7.688 -7.703 33.789", "Si -7.536 -5.810 35.227", "Si -4.627 -9.305 37.504", "Si -7.704 -9.576 29.544", "Si -1.930 -1.958 30.955", "Si -5.820 -11.521 32.233", "Si -7.665 -3.937 33.686", "Si -7.725 -1.875 34.763", "Si -5.546 -5.709 36.749", "Si -7.713 -1.939 29.573", "Si -5.799 -5.791 30.933", "Si -5.770 -3.879 32.291", "Si -3.909 -7.658 33.743", "Si -3.757 -5.735 35.166", "Si -9.731 -9.607 36.410", "Si -3.865 -9.591 29.568", "Si -5.763 -1.968 30.894", "Si -9.607 -11.525 32.125", "Si -3.862 -3.886 33.678", "Si -3.902 -1.893 34.922", "Si -1.785 -5.181 36.422", "Si -3.862 -5.800 29.585", "Si -9.621 -9.547 30.902", "Si -9.637 -7.700 32.403", "Si -7.779 -11.535 33.571", "Si -7.758 -9.695 35.081", "Si -1.911 -1.661 36.153", "Si -7.728 -5.784 29.582", "Si -5.798 -9.578 30.922", "Si -5.808 -7.680 32.344", "Si -11.512 -11.526 33.430", "Si -3.900 -9.708 34.920", "Si -5.879 -1.820 36.225", "Si -10.914 -11.506 37.156", "Ti -4.500 -7.218 38.788", "Ti -10.299 -9.972 39.094", "Ti -1.637 -0.213 38.438", "Ti -7.243 -9.142 38.001", "Si -5.168 -9.632 39.776", "Si -9.566 -7.716 37.968", "Si -8.085 -11.374 38.860", "Ti -6.217 -5.627 41.394", "Ti -4.461 -8.285 41.789", "Ti -7.342 -10.124 41.067", "Ti -9.154 -7.418 40.612", "Si -3.677 -6.067 40.881", "Si -6.653 -7.752 40.055", "Si -9.891 -9.631 41.631", "Ti -6.252 -1.584 38.875", "Ti -4.589 -4.208 39.148", "Ti -7.573 -6.041 38.372", "Ti -1.547 -3.304 38.162", "Si -7.106 -3.908 39.760", "Si -3.768 -2.017 38.203", "Si -6.699 -3.687 37.422", "Si -2.442 -5.573 38.844", "Ti -4.274 -11.388 41.417", "Ti -6.360 -2.520 41.804", "Ti -1.608 -4.359 41.050", "Ti -3.332 -1.653 40.736", "Si -5.553 -0.270 40.892", "Si -0.796 -1.966 40.119", "Si -4.127 -3.877 41.646", "Si -5.817 -10.706 36.060", "Si -7.009 -7.982 42.409", "Ti -8.041 -3.951 44.092", "Ti -6.277 -6.632 44.466", "Ti -9.178 -8.443 43.778", "Ti -3.259 -5.760 43.397", "Si -8.807 -6.306 45.092", "Si -5.502 -4.405 43.543", "Si -8.435 -6.089 42.733", "Si -4.030 -7.981 44.320", "Ti -2.165 -2.271 46.767", "Ti -8.088 -4.965 47.145", "Ti -3.293 -6.780 46.456", "Ti -5.072 -4.099 46.066", "Si -2.927 -4.641 47.770", "Si -7.316 -2.735 46.230", "Si -2.535 -4.412 45.436", "Si -5.842 -6.319 47.005", "Ti -3.985 -0.604 49.421", "Ti -2.210 -3.310 49.804", "Ti -5.107 -5.107 49.157", "Ti -6.876 -2.434 48.763", "Si -4.719 -2.963 50.497", "Si -1.430 -1.076 48.913", "Si -4.356 -2.752 48.125", "Si -7.660 -4.658 49.681", "Ti -9.635 -10.484 52.133", "Ti -4.007 -1.614 52.528", "Ti -6.910 -3.435 51.829", "Ti -0.989 -0.756 51.433", "Si -6.541 -1.296 53.156", "Si -7.087 -10.945 51.591", "Si -6.147 -1.068 50.814", "Si -1.759 -2.974 52.371", "Si -4.125 -10.956 53.485", "Si -1.207 -2.220 42.437", "Ti -6.129 -9.712 44.083", "Ti -0.489 -0.851 44.480", "Ti -3.399 -2.672 43.774", "Ti -9.024 -11.529 43.401", "Si -3.029 -0.530 45.101", "Si -3.569 -10.170 43.543", "Si -2.627 -0.305 42.766", "Si -5.946 -2.209 44.328", "Ti -7.948 -8.043 46.763", "Ti -6.158 -10.738 47.150", "Ti -5.216 -1.004 46.460", "Ti -10.848 -9.870 46.065", "Si -8.703 -10.412 47.772", "Si -5.394 -8.511 46.228", "Si -8.310 -10.184 45.439", "Si -7.762 -0.543 47.011", "Ti -9.760 -6.379 49.422", "Ti -7.983 -9.082 49.804", "Ti -10.882 -10.882 49.160", "Ti -4.953 -8.207 48.763", "Si -10.494 -8.737 50.497", "Si -7.205 -6.851 48.911", "Si -10.134 -8.525 48.124", "Si -5.734 -10.431 49.683", "Ti -3.860 -4.710 52.133", "Ti -9.781 -7.388 52.528", "Ti -4.986 -9.209 51.829", "Ti -6.764 -6.531 51.433", "Si -4.616 -7.071 53.156", "Si -9.012 -5.170 51.591", "Si -4.222 -6.841 50.812", "Si -7.533 -8.748 52.371", "Si -6.050 -5.181 53.485"], "doped": ["Si -3.858 -9.931 7.826", "Si -5.783 -1.884 9.113", "Si -9.635 -11.513 10.473", "Si -3.861 -3.857 11.833", "Si -3.862 -1.933 13.194", "Si -1.938 -5.783 14.557", "Si -1.939 -3.859 15.918", "Si -7.714 -7.712 17.281", "Si -3.858 -6.081 7.827", "Si -9.633 -9.583 9.112", "Si -9.634 -7.663 10.472", "Si -3.861 -0.006 11.833", "Si -7.712 -9.631 13.194", "Si -1.938 -1.933 14.556", "Si -5.789 -11.558 15.916", "Si -7.714 -3.863 17.280", "Si -7.708 -9.932 7.827", "Si -1.934 -1.884 9.113", "Si -5.785 -11.513 10.473", "Si -7.710 -3.856 11.833", "Si -7.712 -1.933 13.194", "Si -5.787 -5.783 14.556", "Si -5.788 -3.859 15.918", "Si -3.865 -7.712 17.281", "Si -7.708 -6.081 7.826", "Si -5.783 -9.583 9.112", "Si -5.785 -7.664 10.472", "Si -0.011 -0.006 11.833", "Si -3.862 -9.631 13.194", "Si -5.787 -1.933 14.556", "Si -9.638 -11.558 15.916", "Si -3.864 -3.863 17.280", "Si -7.708 -2.232 7.828", "Si -5.783 -5.734 9.112", "Si -5.785 -3.815 10.472", "Si -3.860 -7.705 11.833", "Si -3.862 -5.782 13.195", "Si -9.637 -9.631 14.556", "Si -9.638 -7.709 15.918", "Si -7.714 -11.561 17.278", "Si -3.858 -2.232 7.827", "Si -1.933 -5.733 9.112", "Si -1.935 -3.814 10.473", "Si -7.710 -7.705 11.833", "Si -7.712 -5.782 13.194", "Si -5.787 -9.632 14.556", "Si -5.789 -7.709 15.918", "Si -3.864 -11.561 17.277", "H -3.858 -11.404 7.624", "H -3.859 -9.365 6.453", "H -3.858 -5.515 6.454", "H -3.858 -7.554 7.624", "H -7.708 -9.365 6.454", "H -7.708 -11.405 7.624", "H -7.708 -7.554 7.623", "H -7.708 -5.514 6.453", "H -7.708 -3.705 7.625", "H -7.708 -1.666 6.454", "H -3.858 -1.666 6.454", "H -3.858 -3.705 7.625", "Si -7.715 -5.789 18.643", "Si -5.791 -9.644 20.003", "Si -5.792 -7.721 21.364", "Si -0.018 -0.023 22.731", "Si -3.869 -9.650 24.094", "Si -5.796 -1.954 25.462", "Si -5.794 -0.033 26.829", "Si -3.866 -3.906 28.171", "Si -7.715 -1.937 18.639", "Si -5.791 -5.792 20.005", "Si -5.793 -3.864 21.363", "Si -3.868 -7.724 22.727", "Si -3.871 -5.792 24.075", "Si -9.644 -9.655 25.460", "Si -9.650 -7.716 26.800", "Si -7.717 -11.586 28.194", "Si -3.866 -5.789 18.642", "Si -9.641 -9.643 20.003", "Si -9.642 -7.720 21.365", "Si -3.870 -0.023 22.730", "Si -7.720 -9.650 24.093", "Si -1.947 -1.949 25.460", "Si -5.792 -11.575 26.828", "Si -7.735 -3.889 28.176", "Si -3.866 -1.937 18.640", "Si -1.941 -5.792 20.005", "Si -1.943 -3.864 21.362", "Si -7.717 -7.726 22.726", "Si -7.719 -5.796 24.076", "Si -5.795 -9.652 25.456", "Si -5.797 -7.711 26.792", "Si -3.868 -11.580 28.199", "Si -7.716 -9.640 18.641", "Si -1.941 -1.939 20.001", "Si -1.943 -0.020 21.368", "Si -7.719 -3.866 22.724", "Si -7.720 -1.948 24.096", "Si -5.795 -5.791 25.435", "Si -5.801 -3.886 26.820", "Si -3.879 -7.717 28.158", "Si -3.866 -9.640 18.641", "Si -5.791 -1.940 20.001", "Si -5.793 -0.019 21.367", "Si -3.868 -3.864 22.723", "Si -3.871 -1.947 24.096", "Si -1.946 -5.801 25.431", "Si -1.949 -3.889 26.803", "Si -7.720 -7.702 28.148", "Si -3.851 -1.995 29.533", "Si -1.960 -5.830 30.934", "Si -1.932 -3.937 32.326", "Si -7.695 -7.735 33.732", "Si -7.477 -5.871 35.196", "Si -4.601 -9.298 37.515", "Si -7.722 -9.616 29.500", "Si -1.946 -1.999 30.933", "Si -5.841 -11.560 32.205", "Si -7.687 -3.969 33.692", "Si -7.754 -1.895 34.773", "Si -5.522 -5.813 36.742", "Si -7.730 -1.976 29.546", "Si -5.814 -5.808 30.912", "Si -5.780 -3.906 32.301", "Si -3.936 -7.727 33.662", "Si -3.808 -5.857 35.104", "Si -9.762 -9.662 36.385", "Si -3.876 -9.625 29.528", "Si -5.782 -2.012 30.870", "Si -9.634 -11.565 32.088", "Si -3.864 -3.926 33.690", "Si -3.918 -1.911 34.930", "Si -1.808 -5.723 36.414", "Si -3.880 -5.823 29.555", "Si -9.634 -9.585 30.865", "Si -9.648 -7.725 32.351", "Si -7.808 -11.579 33.533", "Si -7.829 -9.717 35.008", "Si -1.933 -1.365 36.108", "Si -7.739 -5.806 29.551", "Si -5.816 -9.630 30.871", "Si -5.832 -7.731 32.274", "Si -11.534 -11.569 33.405", "Si -3.902 -9.734 34.875", "Si -5.900 -1.866 36.216", "Si -10.915 -11.549 37.142", "Ti -4.473 -7.223 38.804", "Ti -10.291 -9.988 39.075", "Ti -1.624 -0.199 38.438", "Ti -7.222 -9.126 38.027", "Si -5.154 -9.626 39.780", "Si -9.600 -7.745 37.959", "Si -8.068 -11.366 38.853", "Ti -6.211 -5.614 41.394", "Ti -4.456 -8.269 41.788", "Ti -7.335 -10.113 41.057", "Ti -9.148 -7.402 40.589", "Si -3.669 -6.049 40.889", "Si -6.641 -7.738 40.058", "Si -9.889 -9.623 41.618", "Ti -6.223 -1.596 38.873", "Ti -4.560 -4.194 39.148", "Ti -7.572 -6.033 38.368", "Ti -1.507 -3.293 38.115", "Si -7.096 -3.901 39.751", "Si -3.737 -2.004 38.192", "Si -6.624 -3.741 37.424", "Si -2.418 -5.557 38.868", "Ti -4.268 -11.386 41.412", "Ti -6.354 -2.512 41.798", "Ti -1.600 -4.329 41.046", "Ti -3.313 -1.646 40.727", "Si -5.539 -0.263 40.884", "Si -0.780 -1.957 40.114", "Si -4.122 -3.861 41.648", "Si -5.864 -10.555 36.018", "Si -7.006 -7.971 42.405", "Ti -8.039 -3.943 44.091", "Ti -6.276 -6.622 44.465", "Ti -9.178 -8.433 43.769", "Ti -3.258 -5.750 43.399", "Si -8.806 -6.298 45.088", "Si -5.500 -4.394 43.544", "Si -8.435 -6.077 42.725", "Si -4.029 -7.972 44.318", "Ti -2.165 -2.264 46.764", "Ti -8.087 -4.958 47.144", "Ti -3.292 -6.773 46.455", "Ti -5.072 -4.091 46.065", "Si -2.927 -4.635 47.770", "Si -7.315 -2.728 46.228", "Si -2.533 -4.405 45.435", "Si -5.841 -6.312 47.004", "Ti -3.985 -0.600 49.419", "Ti -2.210 -3.306 49.804", "Ti -5.107 -5.103 49.157", "Ti -6.875 -2.431 48.761", "Si -4.719 -2.961 50.496", "Si -1.429 -1.072 48.912", "Si -4.355 -2.748 48.125", "Si -7.660 -4.655 49.681", "Ti -9.635 -10.484 52.133", "Ti -4.007 -1.614 52.528", "Ti -6.910 -3.435 51.829", "Ti -0.989 -0.756 51.433", "Si -6.541 -1.296 53.156", "Si -7.087 -10.945 51.591", "Si -6.147 -1.067 50.813", "Si -1.759 -2.974 52.371", "Si -4.125 -10.956 53.485", "Si -1.199 -2.207 42.437", "Ti -6.126 -9.702 44.079", "Ti -0.485 -0.841 44.478", "Ti -3.394 -2.660 43.776", "Ti -9.021 -11.520 43.396", "Si -3.027 -0.519 45.100", "Si -3.566 -10.161 43.536", "Si -2.623 -0.295 42.763", "Si -5.944 -2.199 44.325", "Ti -7.947 -8.037 46.760", "Ti -6.157 -10.731 47.149", "Ti -5.214 -0.997 46.458", "Ti -10.847 -9.862 46.061", "Si -8.702 -10.406 47.769", "Si -5.394 -8.503 46.226", "Si -8.309 -10.175 45.434", "Si -7.761 -0.536 47.009", "Ti -9.759 -6.376 49.420", "Ti -7.982 -9.080 49.803", "Ti -10.880 -10.878 49.158", "Ti -4.952 -8.204 48.762", "Si -10.494 -8.735 50.496", "Si -7.204 -6.848 48.910", "Si -10.133 -8.521 48.124", "Si -5.733 -10.429 49.683", "Ti -3.860 -4.710 52.133", "Ti -9.781 -7.388 52.528", "Ti -4.986 -9.209 51.829", "Ti -6.764 -6.531 51.433", "Si -4.616 -7.071 53.156", "Si -9.012 -5.170 51.591", "Si -4.222 -6.841 50.812", "Si -7.533 -8.748 52.371", "Si -6.050 -5.181 53.485", "F -9.650 -3.970 36.171"]}, "notes_on_the_results": {"warnings": ["At the interface r²SCAN puts F 0.39 eV lower in place of Si, so the main values aren't those of its lowest site.", "In r²SCAN a site at the interface is only 0.08 eV over the interface's lowest and gives a shift of +0.05 eV, so the shift hangs on which is taken.", "Inside TiSi, r²SCAN puts F 0.61 eV lower in place of Si, so the main value from there isn't counted from its lowest site."]}, "run_times": ["r²SCAN relaxation in our DFT code, 35 runs (243 to 244 atoms): 364 to 912 s each on 16 vCPUs (AMD EPYC).", "search of the dopant's sites with the learned potential PET-MAD (243 atoms): 1,139 s on 16 vCPUs (Intel Xeon).", "r²SCAN single point in our DFT code, 14 runs (2 to 244 atoms): 3 to 575 s each on 16 vCPUs (AMD EPYC).", "r²SCAN relaxation in our DFT code, 6 runs (244 to 487 atoms): 587 to 1,298 s each on 32 vCPUs (AMD EPYC).", "r²SCAN single point in our DFT code, 15 runs (243 to 487 atoms): 267 to 1,053 s each on 32 vCPUs (AMD EPYC).", "HSE06 single point in our DFT code, 6 runs (243 to 244 atoms): 233 to 567 s each on 60 vCPUs (AMD EPYC).", "HSE06 single point in our DFT code, 6 runs (243 to 244 atoms): 135 to 201 s each on 32 vCPUs (AMD EPYC).", "HSE06 single point in our DFT code (2 atoms): 7 s on 16 vCPUs (AMD EPYC).", "r²SCAN band edges of a bulk crystal in our DFT code, 2 runs (2 atoms): 5 s each on 16 vCPUs (AMD EPYC).", "HSE06 band edges of a bulk crystal in our DFT code (2 atoms): 7 s on 16 vCPUs (AMD EPYC)."]}